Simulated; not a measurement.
{"material": "La₀.₅Y₀.₅InO₃/Sr₀.₅Pb₀.₅HfO₃ on Sr₀.₅Pb₀.₅HfO₃(001)", "family": "junctions of perovskite oxides", "design": {"substrate": "Sr0.5Pb0.5HfO3", "face": "001", "first": "La0.5Y0.5InO3", "second": "Sr0.5Pb0.5HfO3"}, "junction": "La₀.₅Y₀.₅InO₃/Sr₀.₅Pb₀.₅HfO₃ on Sr₀.₅Pb₀.₅HfO₃(001)", "structure": "perovskite", "substrate": "Sr₀.₅Pb₀.₅HfO₃", "face": "(001)", "method": {"program": "dft", "version": "0.2.0 for most permittivities and relaxations of superlattices", "settings": "PAW at 520 eV. Each layer is relaxed in r²SCAN as a strained bulk crystal. Its band edges are those of a dielectric-dependent hybrid, which is PBE0 with its share of exact exchange set once to the inverse of the layer's electronic permittivity in r²SCAN. r²SCAN adds the shifts from a finer k-mesh and from spin–orbit coupling. The potentials at the atoms of an r²SCAN superlattice line up the two layers, whose middles are held while the interfaces relax, and the barriers are the mean of its two interfaces'."}, "check_against_measurements": {"summary": "The barrier for holes was compared with five measured junctions (Schafranek et al., 2011; Treske et al., 2015; Baniecki et al., 2017; Kim et al., 2019; Hoffmann et al., 2026), which are too few for a verdict. Two of the five are photoemission values that their authors think 0.3 and 0.4 eV too small, and two more junctions were left out since laboratories disagree. Its mean error was 0.58 eV in a value, more than the measured values' mean size of 0.34 eV, and 0.43 eV in a change between two junctions, which beats predicting no change (0.73 eV) only through one of the five. Two barriers calculated as 1.1 eV were measured as 0.16 and 0.30 eV, and one calculated as −0.54 eV as 0.15 eV. HSE06, which hadn't been chosen beforehand, did better on the same five, with 0.37 eV in a value and 0.16 eV in a change. The barrier for electrons did worse than predicting no change, with a mean error of 1.2 eV on six junctions, whose values were derived from valence offsets and gaps, or from tunnelling fits that their authors call underestimates (Kim et al., 2017 and 2019; Cho et al., 2021). Alloys and the gaps are unchecked.", "properties": {"barrier for holes": {"bar": "missed, with too few cases, an error in a change of 0.43 eV, against a bar of 0.35 and 0.73 for predicting no change, and an error in a value of 0.58 eV, against a bar of 0.17", "least_change_taken_as_resolved": "0.75 eV"}}, "failed": {"barrier for electrons": "an error in a change of 0.83 eV, against a bar of 0.13 and 0.27 for predicting no change"}}, "warnings": "An alloy is one small ordered cell, the interfaces are undoped, and the atoms don't vibrate. Whether a layer could be grown, or would relax its strain, separate or take another structure, is untested. Each bulk layer keeps a centre of inversion, so a ferroelectric is calculated unpolarised. The superlattice's free planes can polarise. In five junctions with a titanate, barring their moves in the plane changed the r²SCAN line-up by up to 0.05 eV. Relaxed in the DFT code's r²SCAN, eleven alloys' lattice constants lay from 0.1% below to 0.8% above the interpolated ones, so an alloy's strains can be out by that much. Two B cations in equal amounts are in rock-salt order, whose gap may be far from a random alloy's. The layers share an AO plane at one interface and a BO₂ plane at the other, and the barriers are the mean of the two. Those planes leave no charge even where the cations' valences differ, so any electron gas is left out.", "definitions": "The barrier for electrons is the second layer's conduction edge less the first's, and that for holes is the first's valence edge less the second's. Of the four methods, the last is the result, and the only one that the check against measurements speaks of. The substrate only sets the lattice in the plane. Strain is positive under tension, against a lattice that in an alloy is interpolated linearly between calculated ones.", "barriers_from_the_first_layer_into_the_second_eV": {"r²SCAN": {"electrons": 0.742, "holes": -0.249}, "HSE06": {"electrons": 0.748, "holes": -0.461}, "dielectric-dependent hybrid": {"electrons": 0.701, "holes": -0.57}, "that hybrid with spin–orbit coupling": {"electrons": 0.124, "holes": -0.574}}, "calculated_alignment": "staggered (type II)", "layers": [{"material": "La₀.₅Y₀.₅InO₃", "is_an_ordered_model_of_an_alloy": true, "strains_along_the_cell_vectors_in_the_plane_percent": [0.69, 0.69], "principal_strains_in_the_plane_percent": [0.69, 0.69], "strain_along_the_growth_percent": -0.35, "mean_bonds_A": {"In–O": 2.175}, "mean_B_O_B_angles_degrees": {"in the plane": 141.9, "across the plane": 136.3}, "electronic_permittivity_r2scan": 4.37, "share_of_exact_exchange": 0.229, "orbitals_of_the_edges_r2scan": {"valence": {"O 2p": 0.944, "In 4d": 0.05}, "conduction": {"O 2s": 0.255, "O 2p": 0.151, "In 5s": 0.333, "La 5s": 0.01, "La 6s": 0.142, "Y 4s": 0.006, "Y 5s": 0.097}}, "gap_eV": {"r²SCAN": 3.367, "HSE06": 4.188, "dielectric-dependent hybrid": 4.721, "that hybrid with spin–orbit coupling": 4.721}, "structure_before_relaxing_A": {"symbols": ["O", "O", "O", "O", "O", "O", "O", "O", "O", "O", "O", "O", "In", "In", "In", "In", "La", "Y", "La", "Y"], "cell": [[5.797, 0.0, 0.0], [0.0, 5.797, 0.0], [0.0, 0.0, 8.108245]], "positions": [[1.304325, 1.594175, -0.202697], [4.202825, 1.304325, 0.202697], [1.594175, 4.492675, -0.202697], [4.492675, 4.202825, 0.202697], [0.289863, 0.0, 2.027061], [2.608637, 2.8985, 2.027061], [1.304325, 1.594175, 4.256819], [4.202825, 1.304325, 3.851426], [1.594175, 4.492675, 4.256819], [4.492675, 4.202825, 3.851426], [-0.289863, 0.0, 6.081184], [3.188363, 2.8985, 6.081184], [0.0, 0.0, 0.0], [2.8985, 2.8985, 0.0], [0.0, 0.0, 4.054122], [2.8985, 2.8985, 4.054122], [2.8985, 0.0, 2.027061], [0.0, 2.8985, 2.027061], [2.8985, 0.0, 6.081184], [0.0, 2.8985, 6.081184]]}, "structure_after_relaxing_A": {"symbols": ["O", "O", "O", "O", "O", "O", "O", "O", "O", "O", "O", "O", "In", "In", "In", "In", "La", "Y", "La", "Y"], "cell": [[5.797, 0.0, 0.0], [0.0, 5.797, 0.0], [0.0, 0.0, 8.113415]], "positions": [[1.098899, 1.805544, 7.55092], [4.035956, 1.146652, 0.502497], [1.761044, 4.650348, 7.610918], [4.698101, 3.991456, 0.562494], [0.653175, 0.403678, 2.028354], [2.078082, 3.160529, 2.028354], [1.098899, 1.805544, 4.619202], [4.035956, 1.146652, 3.55421], [1.761044, 4.650348, 4.559205], [4.698101, 3.991456, 3.494213], [5.143825, -0.403678, 6.085061], [3.718918, 2.636471, 6.085061], [0.0, 0.0, 0.0], [2.8985, 2.8985, 0.0], [0.0, 0.0, 4.056707], [2.8985, 2.8985, 4.056707], [2.955685, -0.304717, 2.028354], [-0.103938, 2.586778, 2.028354], [2.841315, 0.304717, 6.085061], [0.103938, 3.210222, 6.085061]]}}, {"material": "Sr₀.₅Pb₀.₅HfO₃", "is_an_ordered_model_of_an_alloy": true, "strains_along_the_cell_vectors_in_the_plane_percent": [0.0, 0.0], "principal_strains_in_the_plane_percent": [0.0, 0.0], "strain_along_the_growth_percent": -0.05, "mean_bonds_A": {"Hf–O": 2.086}, "mean_B_O_B_angles_degrees": {"in the plane": 158.7, "across the plane": 158.4}, "electronic_permittivity_r2scan": 4.86, "share_of_exact_exchange": 0.206, "orbitals_of_the_edges_r2scan": {"valence": {"O 2p": 0.768, "Pb 6s": 0.224}, "conduction": {"O 2s": 0.108, "O 2p": 0.122, "Hf 5s": 0.006, "Hf 6s": 0.013, "Hf 5d": 0.086, "Sr 5s": 0.081, "Pb 6p": 0.578}}, "gap_eV": {"r²SCAN": 3.861, "HSE06": 4.475, "dielectric-dependent hybrid": 4.852, "that hybrid with spin–orbit coupling": 4.271}, "structure_before_relaxing_A": {"symbols": ["O", "O", "O", "O", "O", "O", "O", "O", "O", "O", "O", "O", "Hf", "Hf", "Hf", "Hf", "Sr", "Pb", "Sr", "Pb"], "cell": [[5.797, 0.0, 0.0], [0.0, 5.797, 0.0], [0.0, 0.0, 8.198]], "positions": [[1.304325, 1.594175, -0.204955], [4.202825, 1.304325, 0.204955], [1.594175, 4.492675, -0.204955], [4.492675, 4.202825, 0.204955], [0.289843, 0.0, 2.0495], [2.608657, 2.8985, 2.0495], [1.304325, 1.594175, 4.303955], [4.202825, 1.304325, 3.894045], [1.594175, 4.492675, 4.303955], [4.492675, 4.202825, 3.894045], [-0.289843, 0.0, 6.1485], [3.188343, 2.8985, 6.1485], [0.0, 0.0, 0.0], [2.8985, 2.8985, 0.0], [0.0, 0.0, 4.099], [2.8985, 2.8985, 4.099], [2.8985, 0.0, 2.0495], [0.0, 2.8985, 2.0495], [2.8985, 0.0, 6.1485], [0.0, 2.8985, 6.1485]]}, "structure_after_relaxing_A": {"symbols": ["O", "O", "O", "O", "O", "O", "O", "O", "O", "O", "O", "O", "Hf", "Hf", "Hf", "Hf", "Sr", "Pb", "Sr", "Pb"], "cell": [[5.797, 0.0, 0.0], [0.0, 5.797, 0.0], [0.0, 0.0, 8.193781]], "positions": [[1.29535, 1.6045, 7.865291], [4.149808, 1.253161, 0.254018], [1.647192, 4.543839, 7.939763], [4.50165, 4.1925, 0.32849], [0.390704, 0.072312, 2.048445], [2.514724, 2.939363, 2.048445], [1.29535, 1.6045, 4.425381], [4.149808, 1.253161, 3.842872], [1.647192, 4.543839, 4.350909], [4.50165, 4.1925, 3.7684], [5.406296, -0.072312, 6.145336], [3.282276, 2.857637, 6.145336], [0.0, -0.0, 0.0], [2.8985, 2.8985, 0.0], [0.0, -0.0, 4.096891], [2.8985, 2.8985, 4.096891], [2.922827, -0.126492, 2.048445], [-0.047372, 2.822474, 2.048445], [2.874173, 0.126492, 6.145336], [0.047372, 2.974526, 6.145336]]}}], "superlattice": {"thicknesses_A": {"La₀.₅Y₀.₅InO₃": 22.3, "Sr₀.₅Pb₀.₅HfO₃": 26.6}, "atoms_held": [1, 3, 6, 8, 11, 14, 17, 20, 23, 26, 29, 31, 34, 36, 39, 42, 45, 48, 51, 53, 56, 59, 63, 66, 70, 73, 76, 79, 82, 85, 89, 92, 95, 98, 102, 105, 108, 111, 115, 118], "structure_before_relaxing_A": {"symbols": ["O", "O", "O", "O", "O", "O", "O", "O", "O", "O", "O", "O", "O", "O", "O", "O", "O", "O", "O", "O", "O", "O", "O", "O", "O", "O", "O", "O", "O", "O", "O", "O", "O", "In", "In", "In", "In", "In", "In", "In", "In", "In", "In", "In", "La", "La", "La", "Y", "Y", "Y", "La", "La", "Y", "Y", "Y", "O", "O", "O", "O", "O", "O", "O", "O", "O", "O", "O", "O", "O", "O", "O", "O", "O", "O", "O", "O", "O", "O", "O", "O", "O", "O", "O", "O", "O", "O", "O", "O", "O", "O", "O", "O", "O", "O", "O", "Hf", "Hf", "Hf", "Hf", "Hf", "Hf", "Hf", "Hf", "Hf", "Hf", "Hf", "Hf", "Hf", "Sr", "Sr", "Sr", "Pb", "Pb", "Pb", "Sr", "Sr", "Sr", "Sr", "Pb", "Pb", "Pb"], "cell": [[5.797, 0.0, 0.0], [0.0, 5.797, 0.0], [0.0, 0.0, 48.941679]], "positions": [[1.098899, 1.805544, 48.379185], [1.098899, 1.805544, 7.55092], [1.098899, 1.805544, 15.664335], [4.035956, 1.146652, 8.615912], [4.035956, 1.146652, 16.729327], [1.761044, 4.650348, 48.439183], [1.761044, 4.650348, 7.610918], [1.761044, 4.650348, 15.724333], [4.698101, 3.991456, 8.675909], [4.698101, 3.991456, 16.789324], [0.653175, 0.403678, 2.028354], [0.653175, 0.403678, 10.141769], [0.653175, 0.403678, 18.255184], [2.078082, 3.160529, 2.028354], [2.078082, 3.160529, 10.141769], [2.078082, 3.160529, 18.255184], [1.098899, 1.805544, 4.619202], [1.098899, 1.805544, 12.732617], [1.098899, 1.805544, 20.846032], [4.035956, 1.146652, 3.55421], [4.035956, 1.146652, 11.667625], [4.035956, 1.146652, 19.78104], [1.761044, 4.650348, 4.559205], [1.761044, 4.650348, 12.67262], [1.761044, 4.650348, 20.786035], [4.698101, 3.991456, 3.494213], [4.698101, 3.991456, 11.607628], [4.698101, 3.991456, 19.721043], [5.143825, 5.393322, 6.085061], [5.143825, 5.393322, 14.198476], [3.718918, 2.636471, 6.085061], [3.718918, 2.636471, 14.198476], [3.718918, 2.636471, 22.311891], [-0.0, -0.0, 0.0], [-0.0, -0.0, 8.113415], [-0.0, -0.0, 16.22683], [2.8985, 2.8985, 8.113415], [2.8985, 2.8985, 16.22683], [-0.0, -0.0, 4.056707], [-0.0, -0.0, 12.170122], [-0.0, -0.0, 20.283537], [2.8985, 2.8985, 4.056707], [2.8985, 2.8985, 12.170122], [2.8985, 2.8985, 20.283537], [2.955685, 5.492283, 2.028354], [2.955685, 5.492283, 10.141769], [2.955685, 5.492283, 18.255184], [5.693062, 2.586778, 2.028354], [5.693062, 2.586778, 10.141769], [5.693062, 2.586778, 18.255184], [2.841315, 0.304717, 6.085061], [2.841315, 0.304717, 14.198476], [0.103938, 3.210222, 6.085061], [0.103938, 3.210222, 14.198476], [0.103938, 3.210222, 22.311891], [1.29535, 1.6045, 24.031846], [1.29535, 1.6045, 32.225627], [1.29535, 1.6045, 40.419408], [4.149808, 1.253161, 24.614354], [4.149808, 1.253161, 32.808135], [4.149808, 1.253161, 41.001916], [4.149808, 1.253161, 0.254018], [1.647192, 4.543839, 24.106318], [1.647192, 4.543839, 32.300099], [1.647192, 4.543839, 40.49388], [4.50165, 4.1925, 24.688826], [4.50165, 4.1925, 32.882607], [4.50165, 4.1925, 41.076388], [4.50165, 4.1925, 0.32849], [0.390704, 0.072312, 26.408781], [0.390704, 0.072312, 34.602562], [0.390704, 0.072312, 42.796343], [2.514724, 2.939363, 26.408781], [2.514724, 2.939363, 34.602562], [2.514724, 2.939363, 42.796343], [1.29535, 1.6045, 28.785717], [1.29535, 1.6045, 36.979498], [1.29535, 1.6045, 45.173279], [4.149808, 1.253161, 28.203208], [4.149808, 1.253161, 36.396989], [4.149808, 1.253161, 44.59077], [1.647192, 4.543839, 28.711245], [1.647192, 4.543839, 36.905026], [1.647192, 4.543839, 45.098807], [4.50165, 4.1925, 28.128736], [4.50165, 4.1925, 36.322517], [4.50165, 4.1925, 44.516298], [5.406296, 5.724688, 22.311891], [5.406296, 5.724688, 30.505672], [5.406296, 5.724688, 38.699453], [5.406296, 5.724688, 46.893234], [3.282276, 2.857637, 30.505672], [3.282276, 2.857637, 38.699453], [3.282276, 2.857637, 46.893234], [-0.0, -0.0, 24.360336], [-0.0, -0.0, 32.554117], [-0.0, -0.0, 40.747898], [2.8985, 2.8985, 24.360336], [2.8985, 2.8985, 32.554117], [2.8985, 2.8985, 40.747898], [2.8985, 2.8985, -0.0], [-0.0, -0.0, 28.457227], [-0.0, -0.0, 36.651008], [-0.0, -0.0, 44.844789], [2.8985, 2.8985, 28.457227], [2.8985, 2.8985, 36.651008], [2.8985, 2.8985, 44.844789], [2.922827, 5.670508, 26.408781], [2.922827, 5.670508, 34.602562], [2.922827, 5.670508, 42.796343], [5.749628, 2.822474, 26.408781], [5.749628, 2.822474, 34.602562], [5.749628, 2.822474, 42.796343], [2.874173, 0.126492, 22.311891], [2.874173, 0.126492, 30.505672], [2.874173, 0.126492, 38.699453], [2.874173, 0.126492, 46.893234], [0.047372, 2.974526, 30.505672], [0.047372, 2.974526, 38.699453], [0.047372, 2.974526, 46.893234]]}, "structure_after_relaxing_A": {"symbols": ["O", "O", "O", "O", "O", "O", "O", "O", "O", "O", "O", "O", "O", "O", "O", "O", "O", "O", "O", "O", "O", "O", "O", "O", "O", "O", "O", "O", "O", "O", "O", "O", "O", "In", "In", "In", "In", "In", "In", "In", "In", "In", "In", "In", "La", "La", "La", "Y", "Y", "Y", "La", "La", "Y", "Y", "Y", "O", "O", "O", "O", "O", "O", "O", "O", "O", "O", "O", "O", "O", "O", "O", "O", "O", "O", "O", "O", "O", "O", "O", "O", "O", "O", "O", "O", "O", "O", "O", "O", "O", "O", "O", "O", "O", "O", "O", "Hf", "Hf", "Hf", "Hf", "Hf", "Hf", "Hf", "Hf", "Hf", "Hf", "Hf", "Hf", "Hf", "Sr", "Sr", "Sr", "Pb", "Pb", "Pb", "Sr", "Sr", "Sr", "Sr", "Pb", "Pb", "Pb"], "cell": [[5.797, 0.0, 0.0], [0.0, 5.797, 0.0], [0.0, 0.0, 48.941679]], "positions": [[1.141627, 1.81691, 48.719048], [1.098899, 1.805544, 7.55092], [1.099096, 1.798816, 15.651736], [4.035956, 1.146652, 8.615912], [4.009022, 1.131374, 16.727842], [1.917432, 4.731033, 48.697737], [1.761044, 4.650348, 7.610918], [1.748356, 4.645668, 15.72372], [4.698101, 3.991456, 8.675909], [4.679384, 3.999746, 16.852526], [0.618425, 0.356934, 2.061066], [0.653175, 0.403678, 10.141769], [0.636742, 0.412849, 18.262451], [2.147779, 3.116093, 2.015567], [2.078082, 3.160529, 10.141769], [2.067062, 3.166565, 18.262936], [1.127525, 1.801906, 4.619865], [1.098899, 1.805544, 12.732617], [1.017001, 1.83991, 20.807126], [4.060243, 1.161578, 3.559089], [4.035956, 1.146652, 11.667625], [4.013383, 1.161518, 19.801837], [1.791421, 4.660309, 4.543504], [1.761044, 4.650348, 12.67262], [1.635189, 4.567218, 20.825837], [4.721996, 3.981523, 3.471141], [4.698101, 3.991456, 11.607628], [4.668235, 3.994038, 19.829675], [5.148376, 5.384508, 6.085827], [5.143825, 5.393322, 14.198476], [3.733137, 2.63511, 6.092144], [3.718918, 2.636471, 14.198476], [3.623355, 2.780337, 22.378779], [0.033687, -0.080618, 0.012007], [0.0, 0.0, 8.113415], [-0.009202, 0.005807, 16.234904], [2.8985, 2.8985, 8.113415], [2.891172, 2.897866, 16.236897], [0.00153, -0.01169, 4.072015], [0.0, 0.0, 12.170122], [-0.012305, 0.024017, 20.297742], [2.929641, 2.912631, 4.065222], [2.8985, 2.8985, 12.170122], [2.847456, 2.885541, 20.309199], [2.946322, 5.550524, 2.031482], [2.955685, 5.492283, 10.141769], [2.941618, 5.495873, 18.270023], [5.705472, 2.545149, 1.992163], [5.693062, 2.586778, 10.141769], [5.683447, 2.601528, 18.329663], [2.842167, 0.310171, 6.088429], [2.841315, 0.304717, 14.198476], [0.115111, 3.200887, 6.081554], [0.103938, 3.210222, 14.198476], [0.082264, 3.27913, 22.225644], [1.155722, 1.724659, 23.850982], [1.29535, 1.6045, 32.225627], [1.283993, 1.617769, 40.421976], [4.038485, 1.199447, 24.654549], [4.149808, 1.253161, 32.808135], [4.157736, 1.275495, 41.006784], [4.103956, 1.30643, 0.517842], [1.542815, 4.488328, 23.955301], [1.647192, 4.543839, 32.300099], [1.643627, 4.557337, 40.492385], [4.477241, 4.192394, 24.710596], [4.50165, 4.1925, 32.882607], [4.47888, 4.217361, 41.066165], [4.593109, 4.035837, 0.542655], [0.401807, -0.061515, 26.375948], [0.390704, 0.072312, 34.602562], [0.380993, 0.144848, 42.79208], [2.51855, 2.975923, 26.382894], [2.514724, 2.939363, 34.602562], [2.497508, 2.938067, 42.791088], [1.326619, 1.571784, 28.767465], [1.29535, 1.6045, 36.979498], [1.309293, 1.597954, 45.12372], [4.15051, 1.24911, 28.210436], [4.149808, 1.253161, 36.396989], [4.196318, 1.335551, 44.530848], [1.624179, 4.517327, 28.718964], [1.647192, 4.543839, 36.905026], [1.631329, 4.559219, 45.070864], [4.492703, 4.202819, 28.125133], [4.50165, 4.1925, 36.322517], [4.416398, 4.279888, 44.548344], [5.250675, 5.491796, 22.384966], [5.411485, 5.683576, 30.495901], [5.406296, 5.724688, 38.699453], [5.383734, 6.004914, 46.874223], [3.287399, 2.87089, 30.498764], [3.282276, 2.857637, 38.699453], [3.217924, 2.769654, 46.916823], [-0.054676, 0.095024, 24.327245], [0.0, 0.0, 32.554117], [-0.007225, -0.011876, 40.742547], [2.898016, 2.920543, 24.314662], [2.8985, 2.8985, 32.554117], [2.895348, 2.909659, 40.749664], [2.849345, 2.914957, 0.011656], [0.003199, 0.035281, 28.446495], [0.0, 0.0, 36.651008], [-0.008118, -0.039188, 44.838887], [2.893463, 2.893947, 28.443558], [2.8985, 2.8985, 36.651008], [2.883278, 2.913904, 44.832578], [2.927217, 5.662394, 26.448433], [2.922827, 5.670508, 34.602562], [2.916478, 5.687329, 42.791019], [5.746197, 3.036408, 26.382048], [5.749628, 2.822474, 34.602562], [5.748208, 2.70686, 42.803736], [2.838791, 0.239459, 22.300871], [2.871744, 0.125096, 30.502995], [2.874173, 0.126492, 38.699453], [2.875375, 0.133435, 46.809792], [0.03801, 3.034926, 30.499039], [0.047372, 2.974526, 38.699453], [-0.010478, 2.684233, 46.888664]]}}, "run_times": ["r²SCAN relaxation of a strained layer in the DFT code, 4 runs (20 atoms): 53 to 78 s each on 16 vCPUs (AMD EPYC, Intel Xeon).", "r²SCAN bands and permittivity of a strained layer in the DFT code, 2 runs (20 atoms): 132 to 179 s each on 16 vCPUs (Intel Xeon).", "r²SCAN, HSE06, dielectric-dependent hybrid and spin–orbit levels of a strained layer in the DFT code, 2 runs (20 atoms): 188 to 264 s each on 16 vCPUs (AMD EPYC, Intel Xeon).", "r²SCAN relaxation of the superlattice (120 atoms): 415 s on 16 vCPUs (Intel Xeon)."]}